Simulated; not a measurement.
{"material": "CoP on β-Ga₂O₃(100)", "family": "contacts to zinc oxide and gallium oxide", "design": {"semiconductor": "beta-Ga2O3", "face": "(100)", "contact": "CoP"}, "name": "CoP on β-Ga₂O₃(100)", "semiconductor": "beta-Ga2O3", "semiconductor_face": "(100)", "contact": "CoP", "contact_structure": "relaxed from COD 9008928", "contact_space_group": "Pnma", "spin": "parallel moments", "terminating_element": null, "segregated_element": null, "method": "Periodic cells of alternating semiconductor and contact, each with two interfaces and its own orientation of the contact, which takes the strain. The learned potential PET-MAD chose each cell's endings and arrangement. The DFT code then relaxed all but the semiconductor's middle in r²SCAN (PAW, 480 eV). A barrier joins r²SCAN's Fermi level to the bulk's HSE06 band edges through the electrostatic potential in that middle. It and the interface energy are means of the cell's two interfaces. The interface energy is against the bulk semiconductor and the strained contact, whose strain energy is the learned potential's, at the chemical potentials given, which are in the middle of any range that is left free, and against the pure element for any added atoms. That with no reservoir has each cell at the potentials that favour it least, of those that the two crystals allow. A relaxation has settled once its forces are under 0.12 eV/Å and the next step promises under 0.03 eV, or once they are under 0.35 eV/Å and two steps have gained under 0.03 eV.", "check_against_measurements": {"summary": "This method failed its comparison with measurements on such contacts. Against published electron barriers of 28 contacts on ZnO and β-Ga₂O₃, it was 0.57 eV off (root mean square), and 0.28 eV too low on average. The difference between two contacts was 0.75 eV off, which is worse than the 0.25 eV of predicting none, as it makes barriers vary with the metal far more than measured ones do. Compounds and interface energies are unchecked. That comparison came before the search was made to favour stoichiometric faces, and a rerun of most of its cases was still worse than predicting none. The calculated gaps of ZnO and β-Ga₂O₃ are only 2.50 and 4.19 eV, against a measured 3.35 (as quoted in Allen's thesis, University of Canterbury, 2008) and 4.88 (as quoted by Mock et al., Physical Review B 96, 245205, 2017), so hole barriers are probably too low. So these values are this method's, and aren't known to be a real contact's.", "properties": {}}, "notes": ["every interface is clean and at 0 K; the search lets the outer 3 to 4 Å of each crystal mix, which for a reactive metal can take up most or all of the contact, as that may be only 11 Å thick", "the search is short and can miss the lowest arrangement, and the barriers have no image lowering or band bending", "the k-mesh is shifted to leave out the zone's centre, so states at a band's very edge aren't sampled; a negative barrier means that the Fermi level lies in the band, and its size is rough", "in choosing the cells, any more or less O than a stoichiometric face has was priced at whichever end of the semiconductor's range of chemical potentials favours it least", "the learned potential has no spin; in r²SCAN the moments were set parallel and no other order was tried, though the real crystal may be antiferromagnetic or nonmagnetic"], "caution": "Some of these results are doubtful; see the notes after them.", "electron_barrier_eV": 0.43, "hole_barrier_eV": 3.76, "hse06_band_gap_eV": 4.19, "interface_energy_J_per_m2": 1.83, "interface_energy_with_no_reservoir_J_per_m2": 1.95, "values_are": "means over the cells", "cells_without_a_result": 0, "barrier_standard_error_eV": 0.16, "barrier_standard_error_is": "from the 0.27 eV by which such a contact's cells usually scatter", "chemical_potentials_against_the_elements_eV": {"Ga": -2.61, "O": -1.74, "Co": -0.52, "P": -0.52}, "cells": [{"contact_face": "(110)", "contact_strains_percent": [4.8, 1.7], "area_angstrom2": 35.3, "formula": "Co19Ga32O48P18", "electron_barrier_eV": 0.62, "hole_barrier_eV": 3.57, "interface_energy_J_per_m2": 1.83, "rough_electron_barriers_at_the_semiconductors_upper_and_lower_faces_from_the_field_in_its_middle_eV": [1.08, 0.17], "k_mesh": [6, 4, 1], "largest_force_eV_per_angstrom": 0.276, "relaxation_settled": true, "thickest_mixed_layer_angstrom": 0.0, "contact_atoms": 37, "contact_atoms_over_3.6_angstrom_from_the_semiconductors": 28, "structure_from_the_learned_potential": {"lattice_angstrom": [[0.0, 5.808, 0.0], [-6.077, 0.0, 0.0], [2.921, 0.86, 37.577]], "species": ["P", "Co", "Co", "P", "P", "Co", "Co", "P", "P", "Co", "Co", "O", "O", "O", "O", "Ga", "Ga", "Ga", "Ga", "O", "O", "O", "O", "Ga", "Ga", "Ga", "Ga", "O", "O", "O", "O", "O", "O", "O", "O", "Ga", "Ga", "Ga", "Ga", "O", "O", "O", "O", "Ga", "Ga", "Ga", "Ga", "O", "O", "O", "O", "O", "O", "O", "O", "Ga", "Ga", "Ga", "Ga", "O", "O", "O", "O", "Ga", "Ga", "Ga", "Ga", "O", "O", "O", "O", "O", "O", "O", "O", "Ga", "Ga", "Ga", "Ga", "O", "O", "O", "O", "Ga", "Ga", "Ga", "Ga", "O", "O", "O", "O", "Co", "P", "P", "Co", "Co", "P", "P", "Co", "Co", "P", "P", "Co", "Co", "P", "P", "Co", "Co", "P", "P", "Co", "Co", "P", "P", "Co", "Co", "P"], "cartesian_positions_angstrom": [[-2.184, 0.693, -15.981], [-2.978, 4.375, -15.384], [-6.009, 1.502, -15.396], [-0.884, 3.59, -14.85], [-4.378, 2.86, -14.463], [-5.253, 4.922, -14.332], [-2.266, 1.944, -14.272], [-3.23, 5.692, -13.555], [-0.604, 0.63, -13.398], [-1.552, 4.535, -13.06], [-4.683, 1.308, -13.068], [-1.509, 4.257, -11.048], [-4.552, 1.621, -11.061], [-4.562, 4.15, -10.978], [-1.522, 1.731, -10.941], [-3.039, 2.939, -10.773], [-6.069, 2.933, -10.751], [-4.556, -0.018, -10.089], [-1.519, 0.084, -10.067], [-6.069, 0.055, -9.057], [-3.043, 0.05, -9.057], [-3.043, 2.914, -8.88], [-6.073, 2.914, -8.868], [-1.523, 2.939, -7.825], [-4.554, 2.942, -7.816], [0.0, 5.765, -7.052], [-3.039, 5.765, -7.051], [-1.519, 4.566, -7.018], [-4.556, 4.568, -7.01], [-1.519, 1.34, -6.911], [-4.556, 1.342, -6.904], [-3.036, 0.154, -5.075], [-0.001, 0.154, -5.077], [-3.038, 2.77, -4.931], [0.0, 2.77, -4.931], [-1.519, 1.561, -4.864], [-4.557, 1.561, -4.864], [-3.038, 4.38, -4.054], [0.0, 4.38, -4.054], [-1.519, 4.423, -3.02], [-4.557, 4.423, -3.02], [-1.519, 1.426, -2.931], [-4.557, 1.426, -2.931], [0.0, 1.469, -1.897], [-3.038, 1.469, -1.897], [-1.519, 4.288, -1.087], [-4.557, 4.288, -1.087], [0.0, 3.079, -1.02], [-3.038, 3.079, -1.02], [0.0, 5.69, -0.913], [-3.038, 5.69, -0.913], [-1.519, 4.504, 0.913], [-4.557, 4.504, 0.913], [-1.519, 1.308, 1.02], [-4.557, 1.308, 1.02], [0.0, 0.099, 1.087], [-3.038, 0.099, 1.087], [-1.519, 2.918, 1.897], [-4.557, 2.918, 1.897], [0.0, 2.961, 2.931], [-3.038, 2.961, 2.931], [0.0, 5.772, 3.02], [-3.038, 5.772, 3.02], [-4.557, 0.006, 4.054], [-1.519, 0.006, 4.054], [0.0, 2.826, 4.864], [-3.038, 2.826, 4.864], [-4.557, 1.616, 4.931], [-1.519, 1.616, 4.931], [-4.561, 4.229, 5.057], [-1.515, 4.231, 5.06], [-3.04, 3.047, 6.881], [0.003, 3.043, 6.895], [-3.042, 5.643, 6.962], [-6.074, 5.637, 6.997], [-1.523, 4.442, 7.046], [-4.556, 4.437, 7.046], [-3.046, 1.447, 7.806], [-6.065, 1.448, 7.834], [-1.531, 1.469, 8.848], [-4.543, 1.47, 8.88], [-1.536, 4.349, 9.019], [-4.54, 4.337, 9.023], [0.0, 4.379, 10.03], [-3.037, 4.308, 10.071], [-1.494, 1.489, 10.733], [-4.59, 1.505, 10.797], [0.004, 0.212, 10.908], [-0.018, 2.768, 10.964], [-3.023, 2.682, 10.983], [-3.042, 0.102, 11.089], [-2.958, 0.116, 13.108], [-0.966, 0.76, 13.511], [-4.483, 1.506, 13.643], [-2.3, 2.306, 14.403], [-5.372, 5.316, 14.402], [-3.235, 4.39, 14.521], [-0.65, 3.634, 14.935], [-1.644, 5.741, 15.473], [-4.593, 2.885, 15.462], [-5.39, 0.774, 16.068], [-2.888, 1.595, 16.339], [-0.626, 2.368, 16.843], [-3.745, 5.249, 16.828], [-1.489, 4.502, 17.308], [-5.002, 3.624, 17.634], [-2.76, 2.86, 18.176], [-5.856, 5.787, 18.18], [-3.643, 0.691, 18.678], [-1.052, 1.615, 18.979], [-4.911, 2.328, 19.468], [-1.927, 5.249, 19.465], [-5.775, 4.502, 20.029], [-3.186, 3.596, 20.317], [-0.943, 2.851, 20.843], [-4.036, 5.732, 20.821], [-1.801, 0.708, 21.304]]}, "structure_relaxed_in_r2scan": {"lattice_angstrom": [[0.0, 5.808, 0.0], [-6.077, 0.0, 0.0], [3.036, 0.77, 37.673]], "species": ["P", "Co", "Co", "P", "P", "Co", "Co", "P", "P", "Co", "Co", "O", "O", "O", "O", "Ga", "Ga", "Ga", "Ga", "O", "O", "O", "O", "Ga", "Ga", "Ga", "Ga", "O", "O", "O", "O", "O", "O", "O", "O", "Ga", "Ga", "Ga", "Ga", "O", "O", "O", "O", "Ga", "Ga", "Ga", "Ga", "O", "O", "O", "O", "O", "O", "O", "O", "Ga", "Ga", "Ga", "Ga", "O", "O", "O", "O", "Ga", "Ga", "Ga", "Ga", "O", "O", "O", "O", "O", "O", "O", "O", "Ga", "Ga", "Ga", "Ga", "O", "O", "O", "O", "Ga", "Ga", "Ga", "Ga", "O", "O", "O", "O", "Co", "P", "P", "Co", "Co", "P", "P", "Co", "Co", "P", "P", "Co", "Co", "P", "P", "Co", "Co", "P", "P", "Co", "Co", "P", "P", "Co", "Co", "P"], "cartesian_positions_angstrom": [[-2.29, 0.76, -16.016], [-3.07, 4.447, -15.437], [-6.146, 1.552, -15.493], [-0.941, 3.654, -14.91], [-4.481, 2.938, -14.49], [-5.328, 5.011, -14.336], [-2.351, 2.039, -14.31], [-3.266, 5.806, -13.603], [-0.676, 0.743, -13.403], [-1.611, 4.588, -13.089], [-4.735, 1.399, -13.056], [-1.482, 4.238, -11.014], [-4.53, 1.602, -10.974], [-4.546, 4.133, -10.911], [-1.529, 1.717, -10.832], [-3.032, 2.92, -10.759], [-6.06, 2.902, -10.77], [-4.543, -0.036, -10.051], [-1.506, 0.048, -10.043], [-6.06, 0.033, -9.005], [-3.028, 0.02, -9.003], [-3.035, 2.92, -8.841], [-6.063, 2.912, -8.848], [-1.509, 2.933, -7.826], [-4.551, 2.941, -7.813], [0.007, 5.751, -7.046], [-3.03, 5.748, -7.045], [-1.51, 4.545, -6.958], [-4.551, 4.551, -6.948], [-1.514, 1.335, -6.875], [-4.552, 1.338, -6.871], [-3.034, 0.162, -5.04], [0.002, 0.162, -5.04], [-3.038, 2.77, -4.931], [0.0, 2.77, -4.931], [-1.519, 1.561, -4.864], [-4.557, 1.561, -4.864], [-3.038, 4.38, -4.054], [0.0, 4.38, -4.054], [-1.519, 4.423, -3.02], [-4.557, 4.423, -3.02], [-1.519, 1.426, -2.931], [-4.557, 1.426, -2.931], [0.0, 1.469, -1.897], [-3.038, 1.469, -1.897], [-1.519, 4.288, -1.087], [-4.557, 4.288, -1.087], [0.0, 3.079, -1.02], [-3.038, 3.079, -1.02], [0.0, 5.69, -0.913], [-3.038, 5.69, -0.913], [-1.519, 4.504, 0.913], [-4.557, 4.504, 0.913], [-1.519, 1.308, 1.02], [-4.557, 1.308, 1.02], [0.0, 0.099, 1.087], [-3.038, 0.099, 1.087], [-1.519, 2.918, 1.897], [-4.557, 2.918, 1.897], [0.0, 2.961, 2.931], [-3.038, 2.961, 2.931], [0.0, 5.772, 3.02], [-3.038, 5.772, 3.02], [-4.557, 0.006, 4.054], [-1.519, 0.006, 4.054], [0.0, 2.826, 4.864], [-3.038, 2.826, 4.864], [-4.557, 1.616, 4.931], [-1.519, 1.616, 4.931], [-4.562, 4.222, 5.024], [-1.516, 4.223, 5.025], [-3.039, 3.048, 6.853], [-0.002, 3.043, 6.866], [-3.042, 5.651, 6.923], [-6.076, 5.649, 6.952], [-1.522, 4.448, 7.043], [-4.558, 4.443, 7.042], [-3.045, 1.447, 7.811], [-6.072, 1.447, 7.843], [-1.534, 1.47, 8.84], [-4.545, 1.479, 8.856], [-1.538, 4.352, 8.979], [-4.546, 4.334, 8.978], [-0.003, 4.378, 10.012], [-3.043, 4.316, 10.04], [-1.494, 1.48, 10.762], [-4.59, 1.511, 10.803], [0.013, 0.215, 10.837], [-0.02, 2.768, 10.913], [-3.024, 2.693, 10.936], [-3.06, 0.116, 11.016], [-2.992, 0.113, 13.086], [-0.968, 0.785, 13.528], [-4.603, 1.504, 13.622], [-2.341, 2.303, 14.38], [-5.384, 5.281, 14.415], [-3.239, 4.377, 14.572], [-0.678, 3.602, 14.994], [-1.577, 5.747, 15.571], [-4.611, 2.861, 15.485], [-5.405, 0.745, 16.091], [-2.854, 1.594, 16.337], [-0.584, 2.349, 16.922], [-3.758, 5.221, 16.824], [-1.483, 4.481, 17.376], [-4.961, 3.592, 17.664], [-2.741, 2.841, 18.207], [-5.846, 5.779, 18.229], [-3.628, 0.654, 18.713], [-1.039, 1.595, 19.04], [-4.89, 2.302, 19.508], [-1.9, 5.22, 19.529], [-5.762, 4.489, 20.082], [-3.162, 3.578, 20.347], [-0.928, 2.846, 20.898], [-4.026, 5.728, 20.854], [-1.808, 0.683, 21.38]]}}, {"contact_face": "(100)", "contact_strains_percent": [4.8, -6.8], "area_angstrom2": 35.3, "formula": "Co26Ga32O48P24", "electron_barrier_eV": 0.33, "hole_barrier_eV": 3.85, "interface_energy_J_per_m2": 1.8, "k_mesh": [6, 4, 1], "largest_force_eV_per_angstrom": 0.031, "relaxation_settled": true, "thickest_mixed_layer_angstrom": 0.0, "contact_atoms": 50, "contact_atoms_over_3.6_angstrom_from_the_semiconductors": 38, "structure_from_the_learned_potential": {"lattice_angstrom": [[0.0, 5.808, 0.0], [-6.077, 0.0, 0.0], [0.597, 1.755, 40.761]], "species": ["Co", "Co", "Co", "Co", "P", "P", "P", "P", "Co", "Co", "Co", "Co", "O", "O", "O", "O", "Ga", "Ga", "Ga", "Ga", "O", "O", "O", "O", "Ga", "Ga", "Ga", "Ga", "O", "O", "O", "O", "O", "O", "O", "O", "Ga", "Ga", "Ga", "Ga", "O", "O", "O", "O", "Ga", "Ga", "Ga", "Ga", "O", "O", "O", "O", "O", "O", "O", "O", "Ga", "Ga", "Ga", "Ga", "O", "O", "O", "O", "Ga", "Ga", "Ga", "Ga", "O", "O", "O", "O", "O", "O", "O", "O", "Ga", "Ga", "Ga", "Ga", "O", "O", "O", "O", "Ga", "Ga", "Ga", "Ga", "O", "O", "O", "O", "Co", "Co", "P", "P", "P", "P", "Co", "Co", "Co", "Co", "P", "P", "P", "P", "Co", "Co", "Co", "Co", "P", "P", "P", "P", "Co", "Co", "Co", "Co", "P", "P", "P", "P", "Co", "Co", "Co", "Co", "P", "P", "P", "P"], "cartesian_positions_angstrom": [[-5.151, 1.239, -15.391], [-2.112, 1.239, -15.391], [-0.591, 4.703, -15.384], [-3.628, 4.703, -15.384], [-5.176, 3.393, -14.272], [-2.138, 3.393, -14.272], [-0.506, 0.392, -13.652], [-3.545, 0.392, -13.652], [-0.637, 4.112, -12.968], [-3.676, 4.112, -12.968], [-5.048, 1.75, -12.945], [-2.009, 1.75, -12.945], [-1.457, 4.259, -11.02], [-4.495, 4.259, -11.021], [-4.615, 1.599, -10.968], [-1.577, 1.599, -10.968], [-0.013, 2.904, -10.846], [-3.052, 2.904, -10.846], [-1.511, 0.002, -10.014], [-4.549, 0.002, -10.014], [-3.031, 0.05, -9.005], [-6.069, 0.05, -9.005], [-0.004, 2.914, -8.941], [-3.042, 2.914, -8.941], [-1.522, 2.925, -7.865], [-4.561, 2.925, -7.865], [-3.037, 5.747, -7.034], [0.001, 5.747, -7.034], [-1.518, 4.54, -7.02], [-4.557, 4.54, -7.02], [-4.556, 1.341, -6.912], [-1.517, 1.341, -6.912], [-3.038, 0.15, -5.075], [0.0, 0.15, -5.075], [-3.038, 2.77, -4.931], [0.0, 2.77, -4.931], [-1.519, 1.561, -4.864], [-4.557, 1.561, -4.864], [-3.038, 4.38, -4.054], [0.0, 4.38, -4.054], [-1.519, 4.423, -3.02], [-4.557, 4.423, -3.02], [-1.519, 1.426, -2.931], [-4.557, 1.426, -2.931], [0.0, 1.469, -1.897], [-3.038, 1.469, -1.897], [-1.519, 4.288, -1.087], [-4.557, 4.288, -1.087], [0.0, 3.079, -1.02], [-3.038, 3.079, -1.02], [0.0, 5.69, -0.913], [-3.038, 5.69, -0.913], [-1.519, 4.504, 0.913], [-4.557, 4.504, 0.913], [-1.519, 1.308, 1.02], [-4.557, 1.308, 1.02], [0.0, 0.099, 1.087], [-3.038, 0.099, 1.087], [-1.519, 2.918, 1.897], [-4.557, 2.918, 1.897], [0.0, 2.961, 2.931], [-3.038, 2.961, 2.931], [0.0, 5.772, 3.02], [-3.038, 5.772, 3.02], [-4.557, 0.006, 4.054], [-1.519, 0.006, 4.054], [0.0, 2.826, 4.864], [-3.038, 2.826, 4.864], [-4.557, 1.616, 4.931], [-1.519, 1.616, 4.931], [-4.557, 4.232, 5.072], [-1.519, 4.233, 5.072], [0.002, 3.05, 6.911], [-3.037, 3.05, 6.911], [-3.038, 5.643, 7.011], [0.0, 5.643, 7.011], [-1.519, 4.442, 7.039], [-4.558, 4.443, 7.039], [0.001, 1.455, 7.838], [-3.037, 1.455, 7.838], [-4.556, 1.469, 8.899], [-1.518, 1.469, 8.899], [-1.519, 4.352, 9.032], [-4.558, 4.352, 9.033], [0.0, 4.345, 10.045], [-3.038, 4.345, 10.045], [-1.52, 1.532, 10.796], [-4.558, 1.532, 10.796], [-3.039, 2.742, 10.987], [-6.077, 2.742, 10.987], [0.001, 0.166, 11.007], [-3.037, 0.166, 11.008], [-6.07, 0.175, 12.989], [-3.033, 0.175, 12.99], [-1.513, 1.403, 13.779], [-4.551, 1.403, 13.78], [-6.075, 4.318, 14.317], [-3.037, 4.317, 14.317], [-1.518, 3.013, 15.256], [-4.558, 3.013, 15.256], [-6.073, 0.628, 15.406], [-3.034, 0.628, 15.406], [-1.515, 5.103, 16.265], [-4.553, 5.104, 16.264], [-6.072, 2.237, 16.882], [-3.033, 2.237, 16.881], [-1.514, 3.528, 17.82], [-4.552, 3.528, 17.819], [-6.072, 0.067, 17.879], [-3.034, 0.067, 17.879], [-1.514, 1.382, 18.824], [-4.552, 1.382, 18.824], [-6.071, 4.286, 19.399], [-3.033, 4.286, 19.399], [-1.515, 2.975, 20.354], [-4.553, 2.975, 20.354], [-6.071, 0.635, 20.389], [-3.032, 0.635, 20.389], [-1.514, 5.129, 21.358], [-4.552, 5.129, 21.357], [-6.069, 2.223, 21.928], [-3.031, 2.223, 21.928], [-1.511, 3.53, 22.874], [-4.55, 3.53, 22.874], [-6.07, 0.067, 22.902], [-3.032, 0.067, 22.902], [-1.512, 1.385, 23.895], [-4.55, 1.385, 23.895], [-6.068, 4.298, 24.47], [-3.03, 4.298, 24.47]]}, "structure_relaxed_in_r2scan": {"lattice_angstrom": [[0.0, 5.808, 0.0], [-6.077, 0.0, 0.0], [0.551, 1.74, 40.774]], "species": ["Co", "Co", "Co", "Co", "P", "P", "P", "P", "Co", "Co", "Co", "Co", "O", "O", "O", "O", "Ga", "Ga", "Ga", "Ga", "O", "O", "O", "O", "Ga", "Ga", "Ga", "Ga", "O", "O", "O", "O", "O", "O", "O", "O", "Ga", "Ga", "Ga", "Ga", "O", "O", "O", "O", "Ga", "Ga", "Ga", "Ga", "O", "O", "O", "O", "O", "O", "O", "O", "Ga", "Ga", "Ga", "Ga", "O", "O", "O", "O", "Ga", "Ga", "Ga", "Ga", "O", "O", "O", "O", "O", "O", "O", "O", "Ga", "Ga", "Ga", "Ga", "O", "O", "O", "O", "Ga", "Ga", "Ga", "Ga", "O", "O", "O", "O", "Co", "Co", "P", "P", "P", "P", "Co", "Co", "Co", "Co", "P", "P", "P", "P", "Co", "Co", "Co", "Co", "P", "P", "P", "P", "Co", "Co", "Co", "Co", "P", "P", "P", "P", "Co", "Co", "Co", "Co", "P", "P", "P", "P"], "cartesian_positions_angstrom": [[-5.103, 1.261, -15.419], [-2.064, 1.261, -15.419], [-0.555, 4.704, -15.397], [-3.593, 4.704, -15.397], [-5.123, 3.427, -14.284], [-2.085, 3.427, -14.284], [-0.495, 0.421, -13.682], [-3.533, 0.421, -13.682], [-0.582, 4.144, -12.96], [-3.62, 4.144, -12.96], [-5.037, 1.78, -12.953], [-1.999, 1.78, -12.953], [-1.456, 4.271, -10.984], [-4.494, 4.271, -10.984], [-4.615, 1.591, -10.911], [-1.577, 1.591, -10.911], [-0.023, 2.887, -10.866], [-3.062, 2.887, -10.866], [-1.518, -0.001, -9.98], [-4.556, -0.001, -9.98], [-3.037, 0.041, -8.949], [-6.075, 0.041, -8.949], [-0.008, 2.916, -8.914], [-3.046, 2.916, -8.914], [-1.527, 2.923, -7.868], [-4.565, 2.923, -7.868], [-3.041, 5.733, -7.025], [-0.003, 5.733, -7.025], [-1.523, 4.522, -6.959], [-4.562, 4.522, -6.959], [-4.559, 1.34, -6.874], [-1.521, 1.34, -6.874], [-3.041, 0.16, -5.035], [-0.003, 0.16, -5.035], [-3.038, 2.77, -4.931], [0.0, 2.77, -4.931], [-1.519, 1.561, -4.864], [-4.557, 1.561, -4.864], [-3.038, 4.38, -4.054], [0.0, 4.38, -4.054], [-1.519, 4.423, -3.02], [-4.557, 4.423, -3.02], [-1.519, 1.426, -2.931], [-4.557, 1.426, -2.931], [0.0, 1.469, -1.897], [-3.038, 1.469, -1.897], [-1.519, 4.288, -1.087], [-4.557, 4.288, -1.087], [0.0, 3.079, -1.02], [-3.038, 3.079, -1.02], [0.0, 5.69, -0.913], [-3.038, 5.69, -0.913], [-1.519, 4.504, 0.913], [-4.557, 4.504, 0.913], [-1.519, 1.308, 1.02], [-4.557, 1.308, 1.02], [0.0, 0.099, 1.087], [-3.038, 0.099, 1.087], [-1.519, 2.918, 1.897], [-4.557, 2.918, 1.897], [0.0, 2.961, 2.931], [-3.038, 2.961, 2.931], [0.0, 5.772, 3.02], [-3.038, 5.772, 3.02], [-4.557, 0.006, 4.054], [-1.519, 0.006, 4.054], [0.0, 2.826, 4.864], [-3.038, 2.826, 4.864], [-4.557, 1.616, 4.931], [-1.519, 1.616, 4.931], [-4.558, 4.224, 5.034], [-1.519, 4.224, 5.034], [0.001, 3.046, 6.872], [-3.038, 3.046, 6.872], [-3.038, 5.654, 6.953], [0.001, 5.654, 6.953], [-1.518, 4.448, 7.037], [-4.557, 4.449, 7.037], [0.001, 1.45, 7.84], [-3.038, 1.45, 7.84], [-4.557, 1.467, 8.872], [-1.518, 1.467, 8.872], [-1.518, 4.352, 8.98], [-4.556, 4.352, 8.98], [0.001, 4.35, 10.017], [-3.037, 4.35, 10.017], [-1.518, 1.529, 10.809], [-4.557, 1.529, 10.809], [-3.038, 2.743, 10.924], [-6.076, 2.743, 10.924], [0.001, 0.167, 10.942], [-3.037, 0.167, 10.942], [-6.074, 0.132, 12.988], [-3.035, 0.132, 12.988], [-1.516, 1.408, 13.753], [-4.555, 1.408, 13.753], [-6.073, 4.254, 14.251], [-3.034, 4.254, 14.251], [-1.515, 2.997, 15.283], [-4.554, 2.997, 15.283], [-6.073, 0.644, 15.426], [-3.034, 0.644, 15.426], [-1.516, 5.11, 16.261], [-4.554, 5.11, 16.261], [-6.072, 2.246, 16.874], [-3.034, 2.246, 16.874], [-1.516, 3.546, 17.846], [-4.554, 3.546, 17.846], [-6.071, 0.075, 17.886], [-3.033, 0.075, 17.886], [-1.515, 1.387, 18.822], [-4.553, 1.387, 18.822], [-6.071, 4.29, 19.388], [-3.033, 4.29, 19.388], [-1.513, 2.974, 20.359], [-4.552, 2.974, 20.359], [-6.071, 0.637, 20.378], [-3.033, 0.637, 20.378], [-1.514, 5.135, 21.358], [-4.552, 5.135, 21.358], [-6.072, 2.223, 21.915], [-3.034, 2.223, 21.915], [-1.514, 3.54, 22.867], [-4.553, 3.54, 22.867], [-6.07, 0.072, 22.889], [-3.031, 0.072, 22.889], [-1.514, 1.378, 23.894], [-4.552, 1.378, 23.894], [-6.072, 4.294, 24.449], [-3.034, 4.294, 24.449]]}}, {"contact_face": "(100)", "contact_strains_percent": [3.4, -5.6], "area_angstrom2": 35.3, "formula": "Co20Ga32O48P20", "electron_barrier_eV": 0.33, "hole_barrier_eV": 3.85, "interface_energy_J_per_m2": 1.84, "k_mesh": [6, 6, 1], "largest_force_eV_per_angstrom": 0.08, "relaxation_settled": true, "thickest_mixed_layer_angstrom": 0.0, "contact_atoms": 40, "contact_atoms_over_3.6_angstrom_from_the_semiconductors": 28, "structure_from_the_learned_potential": {"lattice_angstrom": [[-6.077, 0.0, 0.0], [-3.038, -5.808, 0.0], [3.042, 1.444, 38.048]], "species": ["Co", "Co", "Co", "Co", "P", "P", "P", "P", "Co", "Co", "O", "O", "O", "Ga", "O", "Ga", "Ga", "Ga", "O", "O", "O", "O", "Ga", "Ga", "Ga", "Ga", "O", "O", "O", "O", "O", "O", "O", "O", "Ga", "Ga", "Ga", "Ga", "O", "O", "O", "O", "Ga", "Ga", "Ga", "Ga", "O", "O", "O", "O", "O", "O", "O", "O", "Ga", "Ga", "Ga", "Ga", "O", "O", "O", "O", "Ga", "Ga", "Ga", "Ga", "O", "O", "O", "O", "O", "O", "O", "O", "Ga", "Ga", "Ga", "Ga", "O", "O", "O", "O", "Ga", "Ga", "Ga", "Ga", "O", "O", "O", "O", "Co", "Co", "P", "P", "P", "P", "Co", "Co", "Co", "Co", "P", "P", "P", "P", "Co", "Co", "Co", "Co", "P", "P", "P", "P", "Co", "Co", "Co", "Co", "P", "P", "P", "P"], "cartesian_positions_angstrom": [[-2.645, -1.647, -15.31], [-7.217, -4.573, -15.306], [-3.746, -4.196, -15.227], [-5.208, -1.305, -15.194], [-0.922, -0.442, -14.306], [-5.535, -3.351, -14.256], [-2.499, -3.331, -13.751], [-3.859, -0.423, -13.722], [-2.189, -1.455, -12.894], [-6.921, -4.24, -12.873], [-4.536, -4.166, -11.014], [-7.568, -4.208, -11.0], [-1.516, -1.545, -11.014], [-3.088, -2.886, -10.844], [-4.605, -1.605, -10.938], [-6.04, -2.872, -10.793], [-4.547, -5.736, -10.037], [-7.592, -5.819, -10.013], [-6.064, -5.756, -9.021], [-3.038, -5.745, -9.012], [-3.03, -2.902, -8.93], [-6.09, -2.911, -8.901], [-4.552, -2.881, -7.859], [-1.53, -2.878, -7.84], [-3.036, -0.054, -7.039], [-6.077, -0.059, -7.036], [-4.553, -1.262, -7.027], [-1.52, -1.261, -7.004], [-4.555, -4.465, -6.907], [-7.598, -4.468, -6.902], [-3.038, -5.657, -5.071], [-6.076, -5.656, -5.072], [-3.038, -3.038, -4.931], [-6.076, -3.038, -4.931], [-7.596, -4.247, -4.864], [-4.557, -4.247, -4.864], [-6.076, -1.428, -4.054], [-3.038, -1.428, -4.054], [-4.557, -1.385, -3.02], [-1.519, -1.385, -3.02], [-7.596, -4.382, -2.931], [-4.557, -4.382, -2.931], [-6.076, -4.339, -1.897], [-3.038, -4.339, -1.897], [-4.557, -1.52, -1.087], [-1.519, -1.52, -1.087], [-3.038, -2.729, -1.02], [-6.076, -2.729, -1.02], [-3.038, -0.118, -0.913], [-6.076, -0.118, -0.913], [-4.557, -1.303, 0.913], [-1.519, -1.303, 0.913], [-7.596, -4.5, 1.02], [-4.557, -4.5, 1.02], [-6.076, -5.709, 1.087], [-3.038, -5.709, 1.087], [-4.557, -2.89, 1.897], [-1.519, -2.89, 1.897], [-3.038, -2.847, 2.931], [-6.076, -2.847, 2.931], [-3.038, -0.036, 3.02], [-6.076, -0.036, 3.02], [-4.557, -5.802, 4.054], [-7.596, -5.802, 4.054], [-3.038, -2.982, 4.864], [-6.076, -2.982, 4.864], [-7.596, -4.192, 4.931], [-4.557, -4.192, 4.931], [-1.519, -1.573, 5.072], [-4.558, -1.574, 5.072], [-6.078, -2.761, 6.902], [-3.037, -2.763, 6.91], [-3.04, -0.161, 7.013], [-6.077, -0.159, 7.027], [-4.559, -1.364, 7.036], [-1.52, -1.363, 7.038], [-6.081, -4.349, 7.843], [-3.037, -4.348, 7.859], [-4.569, -4.328, 8.91], [-7.588, -4.322, 8.921], [-4.557, -1.478, 9.015], [-1.514, -1.482, 9.022], [-6.07, -1.409, 10.03], [-3.038, -1.493, 10.026], [-4.516, -4.337, 10.808], [-7.642, -4.355, 10.826], [-3.079, -3.077, 10.976], [-3.009, -5.638, 10.984], [-6.058, -5.678, 10.986], [-6.084, -3.017, 11.028], [-5.4, -5.696, 12.866], [-6.742, -2.903, 12.901], [-2.339, -1.877, 13.726], [-7.054, -4.786, 13.752], [-4.015, -4.806, 14.254], [-5.479, -1.896, 14.316], [-3.69, -2.762, 15.195], [-8.304, -5.649, 15.226], [-2.661, -0.221, 15.301], [-7.203, -3.103, 15.31], [-0.856, -1.028, 16.196], [-5.394, -3.935, 16.174], [-2.393, -3.938, 16.842], [-3.921, -1.045, 16.828], [-5.23, -5.632, 17.776], [-6.749, -2.723, 17.776], [-5.684, -0.184, 17.767], [-4.167, -3.091, 17.757], [-2.452, -1.893, 18.719], [-7.006, -4.798, 18.718], [-3.971, -4.798, 19.33], [-5.487, -1.894, 19.332], [-2.648, -0.192, 20.289], [-7.203, -3.094, 20.279], [-8.269, -5.631, 20.27], [-3.712, -2.731, 20.268], [-0.874, -1.038, 21.209], [-5.44, -3.954, 21.22], [-2.371, -3.938, 21.854], [-3.871, -1.034, 21.876]]}, "structure_relaxed_in_r2scan": {"lattice_angstrom": [[-6.077, 0.0, 0.0], [-3.038, -5.808, 0.0], [3.05, 1.432, 37.963]], "species": ["Co", "Co", "Co", "Co", "P", "P", "P", "P", "Co", "Co", "O", "O", "O", "Ga", "O", "Ga", "Ga", "Ga", "O", "O", "O", "O", "Ga", "Ga", "Ga", "Ga", "O", "O", "O", "O", "O", "O", "O", "O", "Ga", "Ga", "Ga", "Ga", "O", "O", "O", "O", "Ga", "Ga", "Ga", "Ga", "O", "O", "O", "O", "O", "O", "O", "O", "Ga", "Ga", "Ga", "Ga", "O", "O", "O", "O", "Ga", "Ga", "Ga", "Ga", "O", "O", "O", "O", "O", "O", "O", "O", "Ga", "Ga", "Ga", "Ga", "O", "O", "O", "O", "Ga", "Ga", "Ga", "Ga", "O", "O", "O", "O", "Co", "Co", "P", "P", "P", "P", "Co", "Co", "Co", "Co", "P", "P", "P", "P", "Co", "Co", "Co", "Co", "P", "P", "P", "P", "Co", "Co", "Co", "Co", "P", "P", "P", "P"], "cartesian_positions_angstrom": [[-2.652, -1.587, -15.263], [-7.215, -4.531, -15.274], [-3.758, -4.158, -15.2], [-5.227, -1.272, -15.171], [-0.931, -0.406, -14.255], [-5.514, -3.292, -14.135], [-2.552, -3.331, -13.646], [-3.947, -0.413, -13.616], [-2.2, -1.415, -12.867], [-6.936, -4.218, -12.852], [-4.534, -4.172, -10.932], [-7.577, -4.182, -10.938], [-1.525, -1.546, -10.985], [-3.091, -2.894, -10.826], [-4.594, -1.604, -10.877], [-6.031, -2.877, -10.815], [-4.551, -5.753, -10.008], [-7.595, -5.804, -9.994], [-6.069, -5.765, -8.973], [-3.039, -5.755, -8.966], [-3.021, -2.896, -8.885], [-6.091, -2.896, -8.876], [-4.555, -2.873, -7.862], [-1.52, -2.874, -7.832], [-3.034, -0.061, -7.033], [-6.074, -0.062, -7.03], [-4.553, -1.269, -6.967], [-1.517, -1.266, -6.951], [-4.556, -4.461, -6.875], [-7.593, -4.469, -6.865], [-3.037, -5.648, -5.035], [-6.076, -5.648, -5.035], [-3.038, -3.038, -4.931], [-6.076, -3.038, -4.931], [-7.596, -4.247, -4.864], [-4.557, -4.247, -4.864], [-6.076, -1.428, -4.054], [-3.038, -1.428, -4.054], [-4.557, -1.385, -3.02], [-1.519, -1.385, -3.02], [-7.596, -4.382, -2.931], [-4.557, -4.382, -2.931], [-6.076, -4.339, -1.897], [-3.038, -4.339, -1.897], [-4.557, -1.52, -1.087], [-1.519, -1.52, -1.087], [-3.038, -2.729, -1.02], [-6.076, -2.729, -1.02], [-3.038, -0.118, -0.913], [-6.076, -0.118, -0.913], [-4.557, -1.303, 0.913], [-1.519, -1.303, 0.913], [-7.596, -4.5, 1.02], [-4.557, -4.5, 1.02], [-6.076, -5.709, 1.087], [-3.038, -5.709, 1.087], [-4.557, -2.89, 1.897], [-1.519, -2.89, 1.897], [-3.038, -2.847, 2.931], [-6.076, -2.847, 2.931], [-3.038, -0.036, 3.02], [-6.076, -0.036, 3.02], [-4.557, -5.802, 4.054], [-7.596, -5.802, 4.054], [-3.038, -2.982, 4.864], [-6.076, -2.982, 4.864], [-7.596, -4.192, 4.931], [-4.557, -4.192, 4.931], [-1.518, -1.582, 5.035], [-4.557, -1.582, 5.035], [-6.076, -2.765, 6.866], [-3.035, -2.771, 6.874], [-3.035, -0.158, 6.956], [-6.075, -0.154, 6.974], [-4.555, -1.362, 7.033], [-1.517, -1.364, 7.036], [-6.073, -4.359, 7.836], [-3.038, -4.356, 7.865], [-4.57, -4.33, 8.885], [-7.58, -4.332, 8.883], [-4.552, -1.48, 8.97], [-1.514, -1.486, 8.976], [-6.068, -1.438, 10.004], [-3.035, -1.485, 10.005], [-4.506, -4.354, 10.828], [-7.642, -4.372, 10.821], [-3.067, -3.084, 10.908], [-3.008, -5.653, 10.904], [-6.058, -5.662, 10.933], [-6.086, -3.027, 11.004], [-5.408, -5.686, 12.858], [-6.747, -2.884, 12.883], [-2.417, -1.882, 13.628], [-7.102, -4.803, 13.656], [-3.985, -4.763, 14.144], [-5.477, -1.877, 14.266], [-3.698, -2.743, 15.183], [-8.305, -5.629, 15.212], [-2.648, -0.194, 15.286], [-7.199, -3.056, 15.278], [-0.859, -1.007, 16.14], [-5.4, -3.928, 16.113], [-2.405, -3.925, 16.785], [-3.93, -1.03, 16.773], [-5.244, -5.645, 17.753], [-6.765, -2.738, 17.746], [-5.696, -0.182, 17.731], [-4.181, -3.083, 17.719], [-2.457, -1.895, 18.689], [-7.014, -4.799, 18.687], [-3.976, -4.799, 19.288], [-5.495, -1.896, 19.29], [-2.662, -0.179, 20.258], [-7.216, -3.087, 20.245], [-8.284, -5.641, 20.231], [-3.725, -2.742, 20.223], [-0.886, -1.022, 21.191], [-5.449, -3.935, 21.203], [-2.378, -3.913, 21.836], [-3.879, -1.026, 21.863]]}}], "notes_on_the_results": {"notes": ["at electron barriers under 0.31 eV the Fermi level is inside r²SCAN's own conduction band, whose electrons may hold the barrier up", "the search could add or remove atoms at the chemical potentials given, as if from a reservoir, and the interface energy includes what that gained; had the two crystals been their only source, with pure elements left over, the same cells would give 1.95 J/m², or less if those elements reacted in turn", "the valence edge is the highest level on the k-mesh, without spin–orbit coupling, so the gap and the hole barrier may be a little over this method's converged values"]}, "run_times": ["structure search with the learned potential PET-MAD, 3 runs (117 to 130 atoms): 688 to 855 s each on 16 vCPUs (AMD EPYC).", "r²SCAN relaxation, 3 runs (117 to 130 atoms): 422 to 966 s each on 16 vCPUs (Intel Xeon).", "r²SCAN single point (117 atoms): 2,752 s on 16 vCPUs (Intel Xeon).", "r²SCAN single point, 2 runs (120 to 130 atoms): 603 to 1,404 s each on 16 vCPUs (Intel Xeon)."]}